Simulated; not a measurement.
{"formula": "BaCuMgF7", "space_group": "P2_1/c", "property": "lattice thermal conductivity", "of": {"temperature_K": 600}, "method": {"name": "the phonons' Boltzmann equation with three-phonon, four-phonon and isotope scattering but none by spins, and wave-like tunnelling between branches, on forces from r²SCAN", "program": "The DFT code, phono3py 4.13 and FourPhonon 1.3, with our own scripts for the force constants", "known_error": "In our test of r²SCAN near 300 K on 7 crystals with such strongly damped phonons, it was typically a factor of 1.4 from the measured value, and mostly too low. None of those was a metal or a magnet, or held hydrogen."}, "notes": ["The crystal is taken as perfectly ordered, and any mixing of its elements on one kind of site, as in a solid solution, would usually lower the conductivity, and greatly if their masses differ widely.", "The conductivity is a mean over directions, for the perfect lattice as it is at 0 K, whether or not that survives to this temperature.", "The force constants were fitted to the forces in 70 randomly displaced supercells, with Born charges found by perturbation theory with PBEsol+U, on the crystal as relaxed in that, with a U of 7 eV on Cu.", "The forces are those of the antiferromagnetic state that was calculated, at 0 K. Heat that the spins carry is left out, and so is their scattering of phonons. That scattering would lower the lattice's part, above all where the spins are disordered. In our test at 300 K, MnF₂, MnO and MnTe, and NiO and Fe₂O₃ with a U, came out at 0.7 to 1.4 times their measured conductivities, but Cr₂O₃ at 3.4 times.", "The strongest bonds set the cubic forces' share, which says little of a loosely held atom.", "The carriers' medians are weighted by the heat that each mode carries, and that of the free path needn't be the product of the other two. These medians follow whichever modes still carry the heat, so more scattering can raise them.", "Branches are counted from the lowest at each wavevector.", "The phonons' mesh has 175 wavevectors, and a listed mode's share of the heat is that of all its equivalent wavevectors together. The modes nearest Γ also stand for the longer waves that the mesh misses, so their shares, and those of the lowest frequencies, depend on the mesh.", "Tunnelling between branches is in the conductivity, and is left out of the shares of the heat and of the medians.", "The heat capacity and the diffusivity too are the vibrations' alone.", "Wavevectors q are in the reciprocal axes of the conventional cell.", "The remaining notes are on the crystal's structure and ground state.", "r²SCAN can choose the wrong magnetic order, or give one to a crystal that really has none."], "caution": "Some of these results are doubtful; see the notes after them.", "structure": {"cell": {"a": 5.483, "b": 9.752, "c": 9.509, "beta": 93.07}, "sites": [["Ba", "4e", 0.2385, 0.1804, -0.0005], ["Cu", "4e", 0.3052, 0.6147, 0.1869], ["Mg", "4e", 0.1976, 0.6041, 0.8108], ["F", "4e", 0.0285, 0.7124, 0.2496], ["F", "4e", 0.1199, 0.5423, 0.6256], ["F", "4e", 0.131, 0.0451, 0.6316], ["F", "4e", 0.2411, 0.6905, 0.0024], ["F", "4e", 0.3818, 0.5454, 0.3649], ["F", "4e", 0.3935, 0.0529, 0.3747], ["F", "4e", 0.4764, 0.7216, 0.7467]], "relaxed_in": "r²SCAN", "starting_structure": "a calculated one from the Materials Project"}, "values": {"conductivity_W_per_m_K": 1.4, "conductivity_by_axis_W_per_m_K": {"a": 1.3, "b": 1.5, "c": 1.5}, "isotopically_pure_conductivity_W_per_m_K": 1.4, "conductivity_in_100_nm_grains_W_per_m_K": 1.3, "conductivity_by_axis_within_one_100_nm_grain_W_per_m_K": {"a": 1.2, "b": 1.3, "c": 1.3}, "frequency_below_which_heat_is_carried_in_100_nm_grains_cm-1": {"50%": 48, "90%": 204}, "percent_of_heat_by_the_lowest_three_branches_in_100_nm_grains": 70, "lattice_thermal_diffusivity_mm2_per_s": 0.46, "isochoric_heat_capacity_MJ_per_m3_K": 3.11, "heat_carriers": {"median_free_path_nm": 13, "median_speed_km_per_s": 2.6, "median_lifetime_ps": 4.6, "percent_of_heat_capacity_that_carries_half_the_heat": 0.38}, "frequency_below_which_heat_is_carried_cm-1": {"50%": 45, "90%": 161}, "percent_of_heat_by_frequency_cm-1": {"0 to 50": 62, "50 to 100": 23, "100 to 150": 5, "150 to 200": 2, "200 to 250": 2, "250 to 300": 2, "over 300": 5}, "percent_of_heat_by_branch": {"1": 26, "2": 24, "3": 24, "4": 3, "5": 3, "6": 1, "7 to 120": 19}, "modes_that_carry_the_most_heat": [{"branch": 3, "at": "q = (0, 0, 1/5)", "equivalent_wavevectors": 2, "frequency_cm-1": 37, "speed_km_per_s": 5.1, "lifetime_ps": 9.5, "percent_of_heat": 4.5}, {"branch": 3, "at": "q = (0, 1/5, 1/5)", "equivalent_wavevectors": 4, "frequency_cm-1": 48, "speed_km_per_s": 4.5, "lifetime_ps": 5.8, "percent_of_heat": 3.7}, {"branch": 3, "at": "q = (0, 1/5, 0)", "equivalent_wavevectors": 2, "frequency_cm-1": 32, "speed_km_per_s": 4.4, "lifetime_ps": 10, "percent_of_heat": 3.5}, {"branch": 3, "at": "q = (1/7, 0, 0)", "equivalent_wavevectors": 2, "frequency_cm-1": 39, "speed_km_per_s": 4.4, "lifetime_ps": 6.6, "percent_of_heat": 3.1}, {"branch": 2, "at": "q = (0, 0, 1/5)", "equivalent_wavevectors": 2, "frequency_cm-1": 20, "speed_km_per_s": 2.8, "lifetime_ps": 20, "percent_of_heat": 2.9}, {"branch": 1, "at": "q = (0, 1/5, 1/5)", "equivalent_wavevectors": 4, "frequency_cm-1": 26, "speed_km_per_s": 2.8, "lifetime_ps": 9.2, "percent_of_heat": 2.3}, {"branch": 1, "at": "q = (0, 1/5, 0)", "equivalent_wavevectors": 2, "frequency_cm-1": 18, "speed_km_per_s": 2.6, "lifetime_ps": 19, "percent_of_heat": 2.3}, {"branch": 2, "at": "q = (0, 1/5, 1/5)", "equivalent_wavevectors": 4, "frequency_cm-1": 30, "speed_km_per_s": 2.9, "lifetime_ps": 8.2, "percent_of_heat": 2.2}], "heat_capacity_weighted_anharmonic_linewidth_percent_of_frequency": 5.3, "cubic_forces_at_classical_thermal_displacements_percent_of_harmonic": 27, "four_phonon_percent_of_heat_carrying_phonons_scattering": 11, "tunnelling_percent_of_conductivity": 40}, "ground_state": {"method": "r²SCAN", "program": "dft", "energy_above_hull_meV_per_atom": 0, "magnetic_order": "antiferromagnetic"}, "notes_on_the_results": {"notes": ["The conductivity would be 8% higher without four-phonon scattering, and unchanged in the relaxation-time approximation.", "Our own correction for the longest sound waves, which phono3py's mesh samples poorly, gives 11% of the conductivity.", "The grains' walls are taken to scatter every phonon. The conductivity in grains includes 0.56 W/(m K) of tunnelling, which was calculated again with the walls' scattering added to the modes' widths. The values by axis within one grain include tunnelling.", "Tunnelling isn't calculated again for the mean values without four-phonon scattering and with one isotope of each element, but is held at 0.56 W/(m K).", "By the fitted force constants, the lowest optical mode at Γ is 68 cm⁻¹, moving the atoms mostly along a, with 79% of its kinetic energy on Ba and 15% on F; and the lowest mode of the waves that double the cell, at q = (0, 1/2, 0), is 43 cm⁻¹, with 45% of its kinetic energy on Ba, 34% on F and 15% on Cu. A mode can be low because its atoms are heavy, so these shares needn't show which atom is held most loosely.", "At 600 K its phonons are strongly damped. Heat then also shifts their frequencies, which is left out, and can change the value by a third or more.", "A separate calculation of its harmonic spectrum, by frozen waves, found no imaginary mode at its own wavevectors.", "The remaining notes are on the crystal's structure and ground state.", "Without a U, the gap in r²SCAN of a compound with moments on an open d shell can be several times too narrow."]}, "run_times": {"this_property": ["Drawing of randomly displaced supercells: 6 s on 4 vCPUs (Intel Xeon).", "r²SCAN single point, 74 runs (spin-polarised): from 25 s (120 atoms, 6 k-points) to 6.1 min (200 atoms, 2×2×2 k-mesh) on 16 vCPUs, summing to 2.4 h.", "PBEsol+U single point (40 atoms, 20 k-points, spin-polarised): 63 s on 4 vCPUs (Intel Xeon).", "PBEsol+U single point (40 atoms, 84 k-points, spin-polarised): 69 s on 16 vCPUs (Intel Xeon).", "PBEsol+U relaxation (40 atoms, 20 k-points, spin-polarised, 5 steps): 18 s on 16 vCPUs (AMD EPYC).", "PBEsol+U single point with band energies, 2 runs (40 atoms, 84 k-points, spin-polarised): 2.0 min (bands at 34 k-points) and 4.0 min (bands at 75 k-points) on 16 vCPUs (Intel Xeon).", "PBEsol+U DFPT permittivity and Born charges with their ground state (40 atoms, 54 k-points, further k-points of its own for the field's response, spin-polarised): 6.0 min on 16 vCPUs (Intel Xeon).", "phono3py and FourPhonon, phonon Boltzmann transport with three-phonon scattering and randomly sampled four-phonon processes, after a fit of force constants to given forces (40 atoms, 175 three-phonon q-points): 28 min on 16 vCPUs (Intel Xeon).", "Together these used 50 vCPU-hours."]}}